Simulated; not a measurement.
{"formula": "MgP4", "space_group": "P2_1/c", "property": "surface energy and band edges", "of": {"face": "(0 0 1)", "terminations": ["Mg, with P at 0.74 Å beneath it as cut", "P, with 2 P at 1.12 Å beneath it as cut"]}, "method": {"name": "r²SCAN on a slab, with HSE06 for the band edges that are marked so", "program": "dft", "known_error": "In our tests on ten faces, ionisation energies were on average 0.4 eV off in HSE06 and 0.8 in r²SCAN, and up to 1.1 and 1.7 too low (MgO), and seven faces' affinities 0.3 and 0.4 eV off on average, and up to 0.9 and 1.2; the surface energy is untested."}, "notes": ["The cut breaks 11.4 Mg–P (2.62 to 2.88 Å) and 3.8 P–P (2.26 Å) bonds per nm², for the two new faces together.", "The slab's two sides differ, so its energy and stress are their means, and any pair of numbers is in the order of the terminations.", "The slab is bare and stoichiometric. A learned potential (PET-OMat) chose its cut and starting positions, from which r²SCAN relaxed it, with its middle held. A reconstruction may have been missed."], "caution": "Some of these results are doubtful; see the notes after them.", "structure": {"cell": {"a": 5.176, "b": 5.104, "c": 7.56, "beta": 98.76}, "sites": [["Mg", "2a", 0, 0, 0], ["P", "4e", 0.2536, 0.206, 0.7536], ["P", "4e", 0.3975, 0.6086, 0.0994]], "relaxed_in": "r²SCAN", "starting_structure": "a measured one from the Crystallography Open Database", "slab": {"atoms": 30, "thickness_A": 22.4, "surface_cell": {"a": 5.1, "b": 5.18, "gamma": 90.0}}}, "values": {"mean_surface_energy_J_per_m2": 0.94, "ionisation_energy_eV": [4.09, 5.35], "electron_affinity_eV": [3.32, 4.58], "ionisation_energy_hse06_eV": [4.34, 5.56], "electron_affinity_hse06_eV": [3.14, 4.36], "mean_tensile_surface_stress_averaged_over_directions_N_per_m": -0.7, "outer_atoms_move_out_from_slab_middle_A": [{"Mg": -0.78}, {"P": -0.58}]}, "ground_state": {"method": "r²SCAN", "program": "dft", "energy_above_hull_meV_per_atom": 0, "magnetic_order": "none"}, "notes_on_the_results": {"notes": ["Relaxing moves Mg atoms by up to 1.1 Å, so the values are of a face that has rearranged, and may no longer end as it was cut.", "Another cut of this face gives 1.06 J/m², as the mean of its two sides.", "Another cut of this face gives 1.06 J/m².", "The remaining notes are on the crystal's structure and ground state.", "At its size, the gap in r²SCAN is typically 20 to 40% too narrow, by our tests, and can be under half the real one."]}, "run_times": {"this_property": ["The learned potential PET-OMat, first guess at the structure, which DFT may not use (10 atoms): 8 s on 4 vCPUs (AMD EPYC).", "The learned potential PET-OMat, screening and relaxations of candidate slabs, 3 runs (at most 128 atoms): from 59 s (1 face) to 5.0 min (12 faces) on 16 vCPUs, summing to 7.3 min.", "r²SCAN relaxation in a fixed cell, 11 runs (cell with vacuum): from 20 s (20 atoms, 25 k-points, 8 steps) to 90 s (60 atoms, 25 k-points, 7 steps) on 16 vCPUs, summing to 7.9 min.", "r²SCAN single point, 20 runs: from 4 s (20 atoms, 80 k-points) to 4.6 min (60 atoms, 64 k-points, cell with vacuum) on 16 vCPUs, summing to 15 min.", "r²SCAN single point, 6 runs: from 11 s (10 atoms, 168 k-points) to 36 s (30 atoms, 12 k-points, cell with vacuum) on 4 vCPUs (AMD EPYC), summing to 2.3 min.", "r²SCAN single point with band energies, 4 runs (cell with vacuum): from 50 s (30 atoms, 36 k-points, bands at 38 k-points) to 64 s (40 atoms, 24 k-points, bands at 29 k-points) on 16 vCPUs (AMD EPYC), summing to 3.8 min.", "r²SCAN single point with band energies, 2 runs (10 atoms, bands at 1 k-point): 7 s (90 k-points) and 8 s (96 k-points) on 4 vCPUs (AMD EPYC).", "HSE06 single point with band energies (10 atoms, 90 k-points, bands at 1 k-point): 19 s on 16 vCPUs (AMD EPYC).", "HSE06 single point, 5 runs (cell with vacuum): from 3.8 min (20 atoms, 16 k-points) to 24 min (40 atoms, 8 k-points) on 16 vCPUs (AMD EPYC), summing to 57 min.", "Together these used 25 vCPU-hours.", "These runs were for 5 cuts of its faces together."]}}